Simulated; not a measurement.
{"formula": "SrCa(O2)2", "space_group": "C2/m", "property": "infrared spectrum", "method": {"name": "r²SCAN, from the harmonic vibrations at Γ and the Born charges", "program": "dft", "known_error": "In our tests of r²SCAN on 200 measured infrared and Raman lines of 41 crystals, half of the frequencies were within 1.6% and nine in ten within 7%, soft ones worst, but no intensity was compared with a measurement."}, "notes": ["By symmetry, the optical modes are 4Ag + 2Bg, seen in Raman spectra alone; and 3Au + 6Bu, seen in infrared spectra alone.", "Only a few kinds of bond are examined in naming a mode's motion, so it may also stretch others.", "The lines are at their harmonic, transverse frequencies. Stability away from Γ wasn't calculated. Intensities are areas, averaged over directions and for a mole of the formula as it's written. A relative one has the largest as 100, and is null where symmetry forbids the line. Brackets give the direction of the field that is absorbed. Only the main shares of the kinetic energy are given.", "The remaining notes are on the crystal's structure and ground state.", "The gap in r²SCAN is typically 20 to 30% too narrow, by our tests."], "caution": "Some of these results are doubtful; see the notes after them.", "structure": {"cell": {"a": 6.164, "b": 4.777, "c": 5.591, "beta": 92.58}, "sites": [["Sr", "2a", 0, 0, 0], ["Ca", "2d", 0, 0.5, 0.5], ["O", "4i", 0.1102, 0, 0.452], ["O", "4i", 0.4127, 0, 0.0882]], "relaxed_in": "r²SCAN", "starting_structure": "a calculated one from the Open Quantum Materials Database"}, "values": {"infrared_active_lines": 9, "strongest_line_cm-1": 186, "its_intensity_km_per_mol": 424, "total_intensity_km_per_mol": 1821, "highest_polar_longitudinal_frequency_cm-1": 460, "lines": [{"frequency_cm-1": 84, "symmetry": "Bu (⊥ b)", "relative_intensity": 3, "raman_active": false, "kinetic_energy": "Ca 39%, Sr 37%, O 25%"}, {"frequency_cm-1": 138, "symmetry": "Au (∥ b)", "relative_intensity": 0, "raman_active": false, "kinetic_energy": "Ca 40%, Sr 30%, O 30%"}, {"frequency_cm-1": 159, "symmetry": "Bg", "relative_intensity": null, "raman_active": true, "kinetic_energy": "O 100%", "motion": "turns O₂ groups"}, {"frequency_cm-1": 168, "symmetry": "Bu (⊥ b)", "relative_intensity": 65, "raman_active": false, "kinetic_energy": "O 41%, Sr 36%, Ca 23%"}, {"frequency_cm-1": 186, "symmetry": "Au (∥ b)", "relative_intensity": 100, "raman_active": false, "kinetic_energy": "O 61%, Ca 39%", "motion": "shifts O₂ groups"}, {"frequency_cm-1": 212, "symmetry": "Ag", "relative_intensity": null, "raman_active": true, "kinetic_energy": "O 100%", "motion": "turns O₂ groups"}, {"frequency_cm-1": 217, "symmetry": "Bu (⊥ b)", "relative_intensity": 99, "raman_active": false, "kinetic_energy": "O 53%, Sr 27%, Ca 20%"}, {"frequency_cm-1": 241, "symmetry": "Bu (⊥ b)", "relative_intensity": 6, "raman_active": false, "kinetic_energy": "O 86%", "motion": "shifts O₂ groups"}, {"frequency_cm-1": 265, "symmetry": "Bu (⊥ b)", "relative_intensity": 19, "raman_active": false, "kinetic_energy": "O 73%, Ca 23%", "motion": "shifts O₂ groups"}, {"frequency_cm-1": 306, "symmetry": "Ag", "relative_intensity": null, "raman_active": true, "kinetic_energy": "O 100%", "motion": "turns O₂ groups"}, {"frequency_cm-1": 319, "symmetry": "Au (∥ b)", "relative_intensity": 65, "raman_active": false, "kinetic_energy": "O 76%, Sr 24%", "motion": "shifts O₂ groups"}, {"frequency_cm-1": 319, "symmetry": "Bu (⊥ b)", "relative_intensity": 74, "raman_active": false, "kinetic_energy": "O 56%, Ca 44%", "motion": "shifts O₂ groups"}, {"frequency_cm-1": 380, "symmetry": "Bg", "relative_intensity": null, "raman_active": true, "kinetic_energy": "O 100%", "motion": "turns O₂ groups"}, {"frequency_cm-1": 885, "symmetry": "Ag", "relative_intensity": null, "raman_active": true, "kinetic_energy": "O 100%", "motion": "stretches O–O"}, {"frequency_cm-1": 926, "symmetry": "Ag", "relative_intensity": null, "raman_active": true, "kinetic_energy": "O 100%", "motion": "stretches O–O"}]}, "ground_state": {"method": "r²SCAN", "program": "dft", "energy_above_hull_meV_per_atom": 37, "magnetic_order": "none"}, "notes_on_the_results": {"notes": ["The second strongest line, at 217 cm⁻¹, is 99% as strong as the strongest, so a small error could make them change places.", "The Born charges, as means over directions and each element's atoms, are 2.49 for Sr, 2.51 for Ca and −1.25 for O.", "The remaining notes are on the crystal's structure and ground state.", "Another structure of this formula, one from OQMD in space group C2, lies 19 meV per atom below the crystal."]}, "run_times": {"this_property": ["r²SCAN DFPT Γ-point phonons, permittivity and Born charges with their ground state (6 atoms, 196 k-points, further k-points of its own for the field's response): 18 s on 16 vCPUs (Intel Xeon)."]}}